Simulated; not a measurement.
{"defect": "a vacancy of O", "place": "3.6 Å from the electrode's outer plane at interface 1, in the amorphous SiO₂", "stack": "amorphous SiO₂ between Mo(110) electrodes with 1.8 more O per nm²", "series": ["A vacancy of O, in a stack of amorphous SiO₂ between Mo(110) electrodes with 1.8 more O per nm², by its depth"], "model": "The clean cell has 210 atoms and an area of 112 Å², with sides of 10.3 and 10.9 Å. It repeats the electrode and the oxide with no vacuum, so it's a shorted capacitor with two interfaces, whose outer planes of metal are 19.5 Å apart. The electrode is 5 atomic planes of bcc Mo(110). It has r²SCAN's lattice. The oxide has 2 O atoms beyond its formula for each interface. The learned potential PET-MAD melted the oxide and cooled it over 19 ps to its bulk's density, with springs that kept the electrode whole, the silica fully bonded and the layers from mixing. r²SCAN took the lowest of 2 such stacks, tried 14 local disturbances on it (none of the last round lowered it by over 0.06 eV), and relaxed its atoms and period. It is one model, and a real interface has many structures. A barrier comes from a straight line through the oxide's inner potentials, extended towards the metal, though in a glass they can bend. ", "method": "Plane-wave PAW DFT, with waves that fade out about a cutoff of 510 eV and end at 561, a shifted 2×2×1 k-mesh and 0.2 eV of Gaussian smearing, extrapolated to none. The meta-GGA r²SCAN and the screened hybrid HSE06 each relaxed all the atoms, and the meta-GGA LAK is a single point on r²SCAN's structures. Each functional's last run had a search for lower electronic states, and a free spin unless a note says otherwise. A hybrid gives the oxide the widest gap of these, and is the least suited to the metal. The learned potential PET-MAD relaxed 15 starts at this site. r²SCAN relaxed 3 of the resulting forms and the unrelaxed site, and then the lowest with its ions moved as for a higher and a lower charge. HSE06 began from r²SCAN's lowest, from any near rival of another charge, from the unrelaxed site, and with those moves if a level lay near the Fermi level. Before r²SCAN's lowest form was chosen, another learned potential relaxed 64 distortions of the best so far, which gave no new form to try. The lattice is the clean stack's. Every formation energy includes r²SCAN's step to a 4×4×1 mesh, which is −0.04 eV. The oxide's band edges are its bulk's in the same functional, lined up by the potential at its inner atoms. A glass's lie in the tails of its bands. The cell is neutral, so any charge on the defect comes from the electrodes, whose Fermi level sets it. Every value is for this cell's 8.9 × 10¹³ defects per cm², with no correction to a lone defect. Inside the oxide that density favours smaller charges, lowers a positive defect's levels and raises a negative one's. No value has vibrations or temperature.", "known_errors": "Against 10 measured barriers for electrons, in stacks with stoichiometric interfaces, HSE06 was 1.34 eV off on average (42% of their size), mostly too low. That failed our check, as it did no better between like cases than predicting no change. Against 8 measured barriers for electrons, in stacks with oxidised interfaces, HSE06 was 0.80 eV off on average (25% of their size), mostly too low. That failed our check, as it did no better between like cases than predicting no change. A defect's shift of the barrier had the measured sign in 9 of 9 cases in HSE06, as a median over sites, though 7 of those medians were under 0.1 eV. No formation energy or size of a shift was checked. Where this model's barriers differ from a real gate's, a defect inside the oxide can take another charge there, and its energy differs by about its charge times that. In r²SCAN, doubling the cell's area (at one k-point) lowered the formation energies of charged defects inside the oxide by 0.07 to 0.21 eV in HfO₂ (four cases, averaging 3.5% of their mean size) and by 0.4 to 0.5 eV in SiO₂ (three, 23%). It moved two in amorphous Al₂O₃ by −0.1 and +0.7 eV, the second of which had rebuilt the small cell's glass, and two at an interface by up to 0.06 eV. A harder search, from other random starts, agreed within 0.02 eV in 22 of 23 sampled cases, and lowered one O vacancy in a glass by 1.4 eV (23%). Both used only PET-MAD. Further starts from another learned potential lowered 5 of 50 cases by over 0.1 eV, by a median of 0.4 eV (19%) and up to 4.8, and the method says whether this case had those. No search annealed, so a lower form can still be missed, above all in a glass.", "notes": ["In r²SCAN the bonding also changed over 5 Å from the defect (Mo7–O154 and Mo11–O122), which is particular to this model, and the bands' shifts include that dipole."], "conventions": "A formation energy exchanges atoms with O₂ molecules. Edges and peaks count from the Fermi level, and the near atoms' places from the defect, with z rising through the oxide from interface 1 to 2. The barrier runs from the Fermi level to the oxide's conduction edge, and HSE06's is for its own relaxed stack. The bands' shift fades towards a far electrode because the two are shorted. The barrier's shift follows that of the bands back to the nearer interface, and a positive one raises the electrode's effective work function. A peak is one in the density of Kohn–Sham states on the oxide's atoms near the defect, between −5 and +2.8 eV, and isn't a charge transition level. An orbital of both spins that lay wholly on those atoms would count as two states. The energy of moving this site's O atom elsewhere is the vacancy's formation energy plus that of the O in its new place, in a separate cell with r²SCAN's structure, so the two don't interact. A negative scavenging energy means that the electrode's interior would take it. An O that is added at the interface often takes another's site and pushes that one along it or into the oxide, so its energy depends on this model's structure.", "the_site_in_the_clean_stack_in_r²SCAN": [{"atom": "O163", "bonds_angstrom": ["Si 1.63", "Si 1.65"], "bader_charge": -1.68}], "formation_energy_eV": {"HSE06": 5.88, "LAK": 5.82, "r²SCAN": 5.95}, "scavenging_energies_eV": {"between the electrode's inner atoms": {"HSE06": 5.27, "LAK": 4.8, "r²SCAN": 4.99}}, "moving_its_O_to_the_nearer_interface_eV": {"HSE06": 1.91, "LAK": 1.75, "r²SCAN": 1.82}, "electron_barrier_of_the_clean_interface_eV": {"HSE06": 2.97, "LAK": 2.46, "r²SCAN": 2.7}, "shift_of_that_barrier_eV": {"HSE06": -0.01, "LAK": -0.07, "r²SCAN": -0.06}, "agreement_of_the_functionals": {"formation_energy": "the same sign in all, with a spread of 0.13 eV, or 2% of its mean size", "shift_of_the_barrier": "within 0.02 eV of zero in some, with a spread of 0.06 eV"}, "relaxed_structure": {"HSE06": {"bonds_angstrom": {"Si167": {"O146": 1.62, "O185": 1.64, "O110": 1.65, "Si92": 2.6}, "Si92": {"O208": 1.64, "O158": 1.67, "O207": 1.68, "Si167": 2.6}}, "distances_across_the_vacancy_angstrom": {"Si167–Si92": {"now": 2.6, "clean": 3.05}}, "new_bonds_between_host_atoms_angstrom": {"Si92–Si167": 2.6}, "largest_move_of_a_host_atom_angstrom": {"within 5 Å": 0.37, "beyond": 0.23}, "near_atoms_angstrom": {"Si167": [1.29, -0.33, 0.08], "Si92": [-0.68, 1.26, -0.54], "O146": [1.91, 0.43, 1.36], "O191": [-2.29, -0.68, -0.13], "O185": [1.36, -1.92, 0.48], "O208": [0.49, 2.4, -0.54], "O207": [-1.14, 1.07, -2.14], "O110": [2.44, -0.17, -1.09], "O158": [-1.93, 2.08, 0.22], "O88": [-1.29, -1.71, 2.21], "Si150": [-2.16, -2.02, 0.89], "Si107": [2.1, 0.19, 2.94], "Mo74": [-0.22, -0.09, -3.64], "O83": [0.84, -0.7, 3.51], "O152": [-1.69, -3.37, 0.14], "O117": [1.66, -2.46, -2.44], "Si109": [-0.09, -2.03, 3.3]}}, "r²SCAN": {"bonds_angstrom": {"Si167": {"O146": 1.62, "O185": 1.64, "O110": 1.65, "Si92": 2.59}, "Si92": {"O208": 1.64, "O158": 1.67, "O207": 1.68, "Si167": 2.59}}, "distances_across_the_vacancy_angstrom": {"Si167–Si92": {"now": 2.59, "clean": 3.04}}, "new_bonds_between_host_atoms_angstrom": {"Mo7–O154": 2.27, "Mo11–O122": 2.53, "Si92–Si167": 2.59}, "largest_move_of_a_host_atom_angstrom": {"within 5 Å": 0.4, "beyond": 0.58}}}, "other_minima_without_the_electronic_search": {"r²SCAN": [{"eV_higher": 0.07}]}, "electrons": {"HSE06": {"oxide_edges_nearest_the_defect_in_the_clean_stack_eV": {"valence": -4.52, "conduction": 2.95}, "those_edges_as_the_layer_of_defects_shifts_them_eV": {"valence": -4.53, "conduction": 2.94}, "peaks_that_it_adds_in_that_gap": [{"eV": -3.53, "state": "filled", "states_on_the_near_atoms": 1.5, "mostly_on": ["Si167", "Si92", "O208"]}], "bader_electrons_gained_by_the_electrode": 0.04, "bader_charges": {"Si167": 2.46, "Si92": 2.56}, "their_changes_from_the_clean_stack": {"Si167": -0.89, "Si92": -0.76}, "spin_on_the_near_atoms_muB": 0.0, "shift_of_the_oxide's_bands_eV_by_distance_from_that_interface": {"5 Å": -0.01, "8 Å": 0.0, "10 Å": 0.0, "13 Å": 0.0, "16 Å": 0.01}}, "LAK": {"oxide_edges_nearest_the_defect_in_the_clean_stack_eV": {"valence": -3.78, "conduction": 2.44}, "those_edges_as_the_layer_of_defects_shifts_them_eV": {"valence": -3.82, "conduction": 2.4}, "peaks_that_it_adds_in_that_gap": [{"eV": -3.19, "state": "filled", "states_on_the_near_atoms": 1.5, "mostly_on": ["Si167", "Si92", "O208", "O146"]}], "bader_electrons_gained_by_the_electrode": 0.01, "bader_charges": {"Si167": 2.48, "Si92": 2.59}, "their_changes_from_the_clean_stack": {"Si167": -0.91, "Si92": -0.78}, "spin_on_the_near_atoms_muB": 0.0, "shift_of_the_oxide's_bands_eV_by_distance_from_that_interface": {"5 Å": -0.04, "8 Å": -0.05, "10 Å": -0.05, "13 Å": -0.04, "16 Å": -0.02}}, "r²SCAN": {"oxide_edges_nearest_the_defect_in_the_clean_stack_eV": {"valence": -3.67, "conduction": 2.69}, "those_edges_as_the_layer_of_defects_shifts_them_eV": {"valence": -3.71, "conduction": 2.65}, "peaks_that_it_adds_in_that_gap": [{"eV": -3.03, "state": "filled", "states_on_the_near_atoms": 1.5, "mostly_on": ["Si167", "Si92", "O208", "O146"]}, {"eV": 2.49, "state": "empty", "states_on_the_near_atoms": 1.0, "mostly_on": ["Si92", "Si167"]}], "bader_electrons_gained_by_the_electrode": 0.0, "bader_charges": {"Si167": 2.46, "Si92": 2.56}, "their_changes_from_the_clean_stack": {"Si167": -0.9, "Si92": -0.78}, "spin_on_the_near_atoms_muB": 0.0, "shift_of_the_oxide's_bands_eV_by_distance_from_that_interface": {"5 Å": -0.04, "8 Å": -0.05, "10 Å": -0.05, "13 Å": -0.04, "16 Å": -0.02}}}, "run_times": ["search of the defect's forms with the learned potential PET-MAD, 3 runs (209 to 211 atoms): 148 to 293 s each on 16 vCPUs (AMD EPYC, Intel Xeon).", "relaxation with r²SCAN, 23 runs (209 to 211 atoms): 91 to 515 s each on 16 vCPUs (AMD EPYC, Intel Xeon).", "single point with r²SCAN, 8 runs (209 to 211 atoms): 235 to 771 s each on 16 vCPUs (AMD EPYC).", "relaxations with a learned potential, and not DFT, 3 runs (209 to 211 atoms): 9 to 12 s each on one shared H100.", "single point with HSE06, 4 runs (209 to 211 atoms): 164 to 191 s each on one H200.", "relaxation with HSE06, 2 runs (209 to 210 atoms): 43 to 57 s each on one H100.", "relaxation with HSE06 (209 atoms): 47 s on one H200.", "single point with LAK, 4 runs (209 to 211 atoms): 1,188 to 1,792 s each on 16 vCPUs (AMD EPYC, Intel Xeon).", "survey of an interstitial's places with the learned potential PET-MAD, 2 runs (211 atoms): 78 to 143 s each on 16 vCPUs (AMD EPYC, Intel Xeon).", "single point with PBEsol, 3 runs (210 to 211 atoms): 340 to 448 s each on 16 vCPUs (AMD EPYC).", "single point with HSE06 (211 atoms): 387 s on one H100."]}